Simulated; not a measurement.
{"formula": "Mg2Zn16Ga", "space_group": "R3m", "property": "relaxed structure and formation energy", "method": {"name": "r²SCAN", "program": "dft", "known_error": "On alloys and other crystals with few anions or none in our tests, it missed measured formation enthalpies by 0.05 eV per atom and volumes by 1.5% on average. Its competing phases and elements may have used any of our builds. Put on one zero, their energies agreed within 0.13 meV per atom in nine of ten, but about one magnetic run in fifty ended in another state."}, "notes": ["A learned potential took the relaxation's first steps, and DFT finished it. No distortion of lower symmetry was looked for, except any that an order of spins or orbitals brings, so the crystal may be unstable against one.", "The hull is built from a list of measured and predicted phases of these elements, in the same method. Most of those were relaxed by a learned potential and then loosely by DFT, which in a few left the potential's cell as it was.", "The states at the Fermi level are averaged over about 0.1 eV.", "A label such as Mg1 counts that element's sites, in the structure's order.", "The formation energy is relative to hcp Mg, hcp Zn and α-Ga.", "Our list of phases has no other structure of this formula, so none was compared."], "values": {"formation_energy_eV_per_atom": -0.015, "energy_above_hull_meV_per_atom": 43, "cohesive_energy_eV_per_atom": 1.58, "band_gap_eV": 0.0, "states_at_fermi_level_per_eV_per_atom": 0.26, "unenhanced_sommerfeld_coefficient_mJ_per_K2_per_mol_of_atoms": 0.62, "density_g_per_cm3": 6.62, "volume_Å3_per_atom": 15.38, "magnetic_order": "none", "dimensions_of_bonding": 3, "is_polar": true, "nearest_neighbours_Å": {"Zn–Zn": 2.52, "Zn–Ga": 2.59, "Mg–Zn": 3.05}, "neighbours": {"Mg1": "18 Zn at 3.06 to 3.53 Å and 1 Ga at 3.23 Å", "Mg2": "19 Zn at 3.05 to 3.40 Å", "Zn1": "1 Ga at 2.59 Å, 12 Zn (3 at 2.68, 3 at 2.78 and 6 at 3.05 Å) and 1 Mg at 3.15 Å", "Zn2": "9 Zn at 2.52 to 2.78 Å and 3 Mg (1 at 3.08, 1 at 3.30 and 1 at 3.38 Å) [distorted icosahedron]", "Zn3": "9 Zn at 2.56 to 2.68 Å, 1 Ga at 2.71 Å and 1 Mg at 3.40 Å", "Zn4": "8 Zn (2 at 2.52, 4 at 2.61 and 2 at 2.67 Å), 1 Ga at 2.80 Å and 3 Mg (1 at 3.13, 1 at 3.20 and 1 at 3.48 Å) [distorted icosahedron]", "Zn5": "9 Zn at 2.56 to 3.05 Å, 2 Mg at 3.05 and 3.06 Å and 1 Ga at 3.08 Å", "Ga": "13 Zn at 2.59 to 3.08 Å and 1 Mg at 3.23 Å"}, "shortest_distances_of_other_pairs_Å": {"Mg–Mg": 3.9}, "lowest_mixture_of_other_formulas": [{"formula": "Mg2Zn11", "space_group": "Pm-3", "share_of_atoms": 0.684, "formation_energy_eV_per_atom": -0.084, "structure_is_from": "the Materials Project"}, {"formula": "Zn", "share_of_atoms": 0.263}, {"formula": "Ga", "share_of_atoms": 0.053}], "energy_above_that_mixture_meV_per_atom": 43}, "structure": {"cell": {"a": 8.868, "c": 12.871}, "sites": [["Mg", "3a", 0, 0, 0], ["Mg", "3a", 0, 0, 0.3033], ["Zn", "3a", 0, 0, 0.5483], ["Zn", "9b", 0.1641, 0.8359, 0.1373], ["Zn", "9b", 0.1649, 0.8351, 0.4796], ["Zn", "9b", 0.1713, 0.8287, 0.8229], ["Zn", "18c", 0.0003, 0.3137, 0.6462], ["Ga", "3a", 0, 0, 0.7494]], "relaxed_in": "r²SCAN", "before_relaxation": {"source": "a calculated one from the Alexandria database", "space_group": "R3m", "cell": {"a": 9.031, "c": 13.076}, "sites": [["Mg", "3a", 0, 0, 0], ["Mg", "3a", 0, 0, 0.2876], ["Zn", "3a", 0, 0, 0.5367], ["Zn", "9b", 0.1638, 0.8362, 0.1277], ["Zn", "9b", 0.1642, 0.8358, 0.4693], ["Zn", "9b", 0.1725, 0.8275, 0.8141], ["Zn", "18c", 0.0019, 0.3164, 0.6369], ["Ga", "3a", 0, 0, 0.742]]}}, "notes_on_the_results": {"notes": ["No lower state came from starting with parallel spins."]}, "run_times": {"relaxation_and_ground_state": ["The learned potential PET-MAD, first guess at the structure, which DFT may not use (19 atoms): 16 s on 4 vCPUs (AMD EPYC).", "r²SCAN single point, 2 runs (19 atoms): 47 s (112 k-points, light settings) and 49 s (32 k-points, spin-polarised) on 4 vCPUs (Intel Xeon).", "r²SCAN single point, 3 runs (19 atoms): from 23 s (112 k-points, spin-polarised, light settings) to 36 s (400 k-points) on 16 vCPUs (Intel Xeon), summing to 87 s.", "r²SCAN relaxation, 2 runs (19 atoms): 28 s (175 k-points, 6 steps) and 50 s (400 k-points, 5 steps) on 16 vCPUs (Intel Xeon).", "r²SCAN single point with band energies (19 atoms, 175 k-points, bands at 98 k-points): 52 s on 16 vCPUs (Intel Xeon).", "Together these used 65 vCPU-minutes."]}}